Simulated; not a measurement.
{"material": "amorphous Be₀.₆Ga₀.₄O₁.₂ on 4H-SiC", "family": "amorphous insulators on GaN and silicon carbide", "design": {"channel": "4H-SiC", "host": "Be", "guest": "Ga", "share": 0.4, "nitrogen": 0}, "what": "one periodic stack of amorphous Be₀.₆Ga₀.₄O₁.₂ and 4H-SiC(0001), with two interfaces", "formula": "Be36Ga24C120H24O84Si120", "method": "Quenched from the melt with the learned potential PET-MAD, and partly relaxed in r²SCAN with the channel's inner planes held. The barriers use this stack's line-up, HSE06 edges for the channel, and dielectric-dependent PBE0 edges for the vibrating glass. The channel is two mirrored halves, whose backs are capped with hydrogen and face each other across a gap.", "check_against_measurements": {"summary": "Barriers for holes were compared with 18 photoemission values from three groups, mostly of simple oxides on GaN. A change of insulator within one group's values was 0.63 eV off, against 1.03 eV for predicting no change, but among the metal oxides alone it was hardly better than predicting no change. Barriers for electrons failed the same check (1.6 eV off, no better than no change), and oxynitrides, the interface's own dipole and the other properties are unchecked.", "properties": {"barrier for holes": {"bar": "missed, with an error in a change of 0.63 eV, where 0.5 was allowed and predicting no change gives 1.03", "least_change_taken_as_resolved": "0.65 eV"}}, "failed": {"barrier for electrons": "an error in a change of 1.63 eV, against a bar of 0.50 and 1.60 for predicting no change"}}, "known_limit": "Against 12 measured cases on GaN and SiC, ten of this method's conduction edges were within about 0.8 eV, as often high as low. MgO's was about 3 eV too low, and that of an oxide of Al and Ti 1.5 eV too high. So a change in the barrier for electrons between insulators was no better than predicting none.", "caveats": ["By our own rule, a cell is partly crystallised if its cations' strongest Bragg peak is over half a perfect crystal's. Glassy ones have 0.15 to 0.4 of it, and some lie between.", "The hybrid's gaps of these glasses can miss those of real films by about 2 eV either way. Silica's is 9.9 eV against a measured 8.9 (Afanas'ev and Stesmans, 2000), and MgO's barriers on GaN are 2.3 eV for holes and 0.1 for electrons, against a measured 1.2 and 2.8 (Supardan and colleagues, 2019)."], "quench_ps": 14.7, "partly_crystallised": false, "strongest_bragg_peak_of_the_cations": 0.176, "barriers_ev": {"electrons": 0.329, "holes": 2.812}, "r2scan_gap_at_one_k_point_ev": 2.9, "largest_force_left_ev_angstrom": 0.188, "structure_from_learned_potential": {"lattice_angstrom": [[9.228, 5.328, 0.0], [-9.228, 5.328, 0.0], [0.0, 0.0, 46.145]], "sites_fractional": [["Si", 0.0007, 0.5031, 0.5934], ["Si", 0.1746, 0.8401, 0.5928], ["Si", 0.0016, 0.0054, 0.593], ["Si", 0.1596, 0.3344, 0.5926], ["Si", 0.3365, 0.6685, 0.5945], ["Si", 0.3297, 0.1755, 0.5934], ["Si", 0.4946, 0.5011, 0.5939], ["Si", 0.6715, 0.8372, 0.5959], ["Si", 0.5046, 0.0083, 0.5936], ["Si", 0.6564, 0.337, 0.595], ["Si", 0.8386, 0.6698, 0.5948], ["Si", 0.8296, 0.174, 0.5944], ["C", 0.1686, 0.6693, 0.5804], ["C", 0.3369, 0.0089, 0.5803], ["C", 0.1634, 0.1698, 0.5792], ["C", 0.3298, 0.5006, 0.5798], ["C", 0.5036, 0.8379, 0.5815], ["C", 0.4953, 0.3377, 0.5791], ["C", 0.668, 0.6684, 0.582], ["C", 0.8334, 0.0055, 0.5813], ["C", 0.6661, 0.1736, 0.5802], ["C", 0.8319, 0.5013, 0.5814], ["C", 0.0029, 0.8376, 0.5805], ["C", 0.9961, 0.3365, 0.5796], ["Si", 0.167, 0.6667, 0.5394], ["Si", 0.3342, 0.0019, 0.5393], ["Si", 0.1662, 0.1672, 0.5388], ["Si", 0.3327, 0.4998, 0.5392], ["Si", 0.501, 0.834, 0.54], ["Si", 0.4991, 0.334, 0.539], ["Si", 0.6669, 0.6668, 0.5401], ["Si", 0.8329, 0.001, 0.5398], ["Si", 0.6666, 0.168, 0.5394], ["Si", 0.8327, 0.5, 0.5398], ["Si", 0.0003, 0.8339, 0.5394], ["Si", 0.9991, 0.3337, 0.539], ["C", 0.1667, 0.5, 0.5258], ["C", 0.3333, 0.8333, 0.5258], ["C", 0.1667, 1.0, 0.5258], ["C", 0.3333, 0.3333, 0.5258], ["C", 0.5, 0.6667, 0.5258], ["C", 0.5, 0.1667, 0.5258], ["C", 0.6667, 0.5, 0.5258], ["C", 0.8333, 0.8333, 0.5258], ["C", 0.6667, 1.0, 0.5258], ["C", 0.8333, 0.3333, 0.5258], ["C", 0.0, 0.6667, 0.5258], ["C", 0.0, 0.1667, 0.5258], ["Si", 0.1667, 0.5, 0.4847], ["Si", 0.3333, 0.8333, 0.4847], ["Si", 0.1667, 1.0, 0.4847], ["Si", 0.3333, 0.3333, 0.4847], ["Si", 0.5, 0.6667, 0.4847], ["Si", 0.5, 0.1667, 0.4847], ["Si", 0.6667, 0.5, 0.4847], ["Si", 0.8333, 0.8333, 0.4847], ["Si", 0.6667, 1.0, 0.4847], ["Si", 0.8333, 0.3333, 0.4847], ["Si", 0.0, 0.6667, 0.4847], ["Si", 0.0, 0.1667, 0.4847], ["C", 0.1667, 0.6667, 0.4711], ["C", 0.3333, 0.0, 0.4711], ["C", 0.1667, 0.1667, 0.4711], ["C", 0.3333, 0.5, 0.4711], ["C", 0.5, 0.8333, 0.4711], ["C", 0.5, 0.3333, 0.4711], ["C", 0.6667, 0.6667, 0.4711], ["C", 0.8333, 0.0, 0.4711], ["C", 0.6667, 0.1667, 0.4711], ["C", 0.8333, 0.5, 0.4711], ["C", 0.0, 0.8333, 0.4711], ["C", 0.0, 0.3333, 0.4711], ["Si", 0.1667, 0.6667, 0.4302], ["Si", 0.3333, 0.0, 0.4302], ["Si", 0.1667, 0.1667, 0.4302], ["Si", 0.3333, 0.5, 0.4302], ["Si", 0.5, 0.8333, 0.4302], ["Si", 0.5, 0.3333, 0.4302], ["Si", 0.6667, 0.6667, 0.4302], ["Si", 0.8333, 0.0, 0.4302], ["Si", 0.6667, 0.1667, 0.4302], ["Si", 0.8333, 0.5, 0.4302], ["Si", 0.0, 0.8333, 0.4302], ["Si", 0.0, 0.3333, 0.4302], ["C", 1.0, 0.5, 0.4167], ["C", 0.1667, 0.8333, 0.4167], ["C", 0.0, 0.0, 0.4167], ["C", 0.1667, 0.3333, 0.4167], ["C", 0.3333, 0.6667, 0.4167], ["C", 0.3333, 0.1667, 0.4167], ["C", 0.5, 0.5, 0.4167], ["C", 0.6667, 0.8333, 0.4167], ["C", 0.5, 1.0, 0.4167], ["C", 0.6667, 0.3333, 0.4167], ["C", 0.8333, 0.6667, 0.4167], ["C", 0.8333, 0.1667, 0.4167], ["Si", 1.0, 0.5, 0.3756], ["Si", 0.1667, 0.8333, 0.3756], ["Si", 0.0, 0.0, 0.3756], ["Si", 0.1667, 0.3333, 0.3756], ["Si", 0.3333, 0.6667, 0.3756], ["Si", 0.3333, 0.1667, 0.3756], ["Si", 0.5, 0.5, 0.3756], ["Si", 0.6667, 0.8333, 0.3756], ["Si", 0.5, 1.0, 0.3756], ["Si", 0.6667, 0.3333, 0.3756], ["Si", 0.8333, 0.6667, 0.3756], ["Si", 0.8333, 0.1667, 0.3756], ["C", 0.1667, 0.6667, 0.3619], ["C", 0.3333, 0.0, 0.3619], ["C", 0.1667, 0.1667, 0.3619], ["C", 0.3333, 0.5, 0.3619], ["C", 0.5, 0.8333, 0.3619], ["C", 0.5, 0.3333, 0.3619], ["C", 0.6667, 0.6667, 0.3619], ["C", 0.8333, 0.0, 0.3619], ["C", 0.6667, 0.1667, 0.3619], ["C", 0.8333, 0.5, 0.3619], ["C", 0.0, 0.8333, 0.3619], ["C", 0.0, 0.3333, 0.3619], ["H", 0.1667, 0.6667, 0.3388], ["H", 0.3333, 0.0, 0.3388], ["H", 0.1667, 0.1667, 0.3388], ["H", 0.3333, 0.5, 0.3388], ["H", 0.5, 0.8333, 0.3388], ["H", 0.5, 0.3333, 0.3388], ["H", 0.6667, 0.6667, 0.3388], ["H", 0.8333, 0.0, 0.3388], ["H", 0.6667, 0.1667, 0.3388], ["H", 0.8333, 0.5, 0.3388], ["H", 0.0, 0.8333, 0.3388], ["H", 0.0, 0.3333, 0.3388], ["Si", 0.9961, 0.5043, 0.9983], ["Si", 0.1698, 0.8346, 0.9991], ["Si", 0.0079, 0.006, 0.9977], ["Si", 0.1686, 0.338, 0.0012], ["Si", 0.3343, 0.6653, 0.0009], ["Si", 0.333, 0.1687, 0.9992], ["Si", 0.4995, 0.5033, 0.0013], ["Si", 0.6744, 0.8361, 0.9994], ["Si", 0.5021, 0.0013, 0.0021], ["Si", 0.6684, 0.3346, 0.0007], ["Si", 0.8266, 0.6608, 0.9995], ["Si", 0.8406, 0.1721, 0.0005], ["C", 0.1671, 0.6669, 0.013], ["C", 0.3347, 0.0018, 0.0139], ["C", 0.1685, 0.1706, 0.014], ["C", 0.3339, 0.5013, 0.0148], ["C", 0.5033, 0.8335, 0.0133], ["C", 0.5014, 0.3352, 0.0129], ["C", 0.6671, 0.6687, 0.0144], ["C", 0.8387, 0.004, 0.0126], ["C", 0.6701, 0.1681, 0.0136], ["C", 0.8319, 0.5001, 0.0145], ["C", 0.9992, 0.8324, 0.0112], ["C", 0.0018, 0.3389, 0.0135], ["Si", 0.1663, 0.6664, 0.0542], ["Si", 0.333, 0.0001, 0.0546], ["Si", 0.1667, 0.167, 0.0544], ["Si", 0.3332, 0.5001, 0.0552], ["Si", 0.5005, 0.833, 0.0546], ["Si", 0.5002, 0.3336, 0.0543], ["Si", 0.667, 0.6671, 0.0548], ["Si", 0.8347, 0.0007, 0.0541], ["Si", 0.6675, 0.1671, 0.0548], ["Si", 0.8333, 0.5003, 0.0547], ["Si", 0.9998, 0.8332, 0.0535], ["Si", 0.0002, 0.3345, 0.0545], ["C", 0.1667, 0.5, 0.0681], ["C", 0.3333, 0.8333, 0.0681], ["C", 0.1667, 1.0, 0.0681], ["C", 0.3333, 0.3333, 0.0681], ["C", 0.5, 0.6667, 0.0681], ["C", 0.5, 0.1667, 0.0681], ["C", 0.6667, 0.5, 0.0681], ["C", 0.8333, 0.8333, 0.0681], ["C", 0.6667, 1.0, 0.0681], ["C", 0.8333, 0.3333, 0.0681], ["C", 0.0, 0.6667, 0.0681], ["C", 0.0, 0.1667, 0.0681], ["Si", 0.1667, 0.5, 0.1091], ["Si", 0.3333, 0.8333, 0.1091], ["Si", 0.1667, 1.0, 0.1091], ["Si", 0.3333, 0.3333, 0.1091], ["Si", 0.5, 0.6667, 0.1091], ["Si", 0.5, 0.1667, 0.1091], ["Si", 0.6667, 0.5, 0.1091], ["Si", 0.8333, 0.8333, 0.1091], ["Si", 0.6667, 1.0, 0.1091], ["Si", 0.8333, 0.3333, 0.1091], ["Si", 0.0, 0.6667, 0.1091], ["Si", 0.0, 0.1667, 0.1091], ["C", 0.1667, 0.6667, 0.1228], ["C", 0.3333, 0.0, 0.1228], ["C", 0.1667, 0.1667, 0.1228], ["C", 0.3333, 0.5, 0.1228], ["C", 0.5, 0.8333, 0.1228], ["C", 0.5, 0.3333, 0.1228], ["C", 0.6667, 0.6667, 0.1228], ["C", 0.8333, 0.0, 0.1228], ["C", 0.6667, 0.1667, 0.1228], ["C", 0.8333, 0.5, 0.1228], ["C", 0.0, 0.8333, 0.1228], ["C", 0.0, 0.3333, 0.1228], ["Si", 0.1667, 0.6667, 0.1637], ["Si", 0.3333, 0.0, 0.1637], ["Si", 0.1667, 0.1667, 0.1637], ["Si", 0.3333, 0.5, 0.1637], ["Si", 0.5, 0.8333, 0.1637], ["Si", 0.5, 0.3333, 0.1637], ["Si", 0.6667, 0.6667, 0.1637], ["Si", 0.8333, 0.0, 0.1637], ["Si", 0.6667, 0.1667, 0.1637], ["Si", 0.8333, 0.5, 0.1637], ["Si", 0.0, 0.8333, 0.1637], ["Si", 0.0, 0.3333, 0.1637], ["C", 1.0, 0.5, 0.1772], ["C", 0.1667, 0.8333, 0.1772], ["C", 0.0, 0.0, 0.1772], ["C", 0.1667, 0.3333, 0.1772], ["C", 0.3333, 0.6667, 0.1772], ["C", 0.3333, 0.1667, 0.1772], ["C", 0.5, 0.5, 0.1772], ["C", 0.6667, 0.8333, 0.1772], ["C", 0.5, 1.0, 0.1772], ["C", 0.6667, 0.3333, 0.1772], ["C", 0.8333, 0.6667, 0.1772], ["C", 0.8333, 0.1667, 0.1772], ["Si", 1.0, 0.5, 0.2183], ["Si", 0.1667, 0.8333, 0.2183], ["Si", 0.0, 0.0, 0.2183], ["Si", 0.1667, 0.3333, 0.2183], ["Si", 0.3333, 0.6667, 0.2183], ["Si", 0.3333, 0.1667, 0.2183], ["Si", 0.5, 0.5, 0.2183], ["Si", 0.6667, 0.8333, 0.2183], ["Si", 0.5, 1.0, 0.2183], ["Si", 0.6667, 0.3333, 0.2183], ["Si", 0.8333, 0.6667, 0.2183], ["Si", 0.8333, 0.1667, 0.2183], ["C", 0.1667, 0.6667, 0.2319], ["C", 0.3333, 0.0, 0.2319], ["C", 0.1667, 0.1667, 0.2319], ["C", 0.3333, 0.5, 0.2319], ["C", 0.5, 0.8333, 0.2319], ["C", 0.5, 0.3333, 0.2319], ["C", 0.6667, 0.6667, 0.2319], ["C", 0.8333, 0.0, 0.2319], ["C", 0.6667, 0.1667, 0.2319], ["C", 0.8333, 0.5, 0.2319], ["C", 0.0, 0.8333, 0.2319], ["C", 0.0, 0.3333, 0.2319], ["H", 0.1667, 0.6667, 0.2551], ["H", 0.3333, 0.0, 0.2551], ["H", 0.1667, 0.1667, 0.2551], ["H", 0.3333, 0.5, 0.2551], ["H", 0.5, 0.8333, 0.2551], ["H", 0.5, 0.3333, 0.2551], ["H", 0.6667, 0.6667, 0.2551], ["H", 0.8333, 0.0, 0.2551], ["H", 0.6667, 0.1667, 0.2551], ["H", 0.8333, 0.5, 0.2551], ["H", 0.0, 0.8333, 0.2551], ["H", 0.0, 0.3333, 0.2551], ["Be", 0.9307, 0.1346, 0.9001], ["O", 0.618, 0.5494, 0.8698], ["O", 0.1724, 0.3615, 0.9654], ["O", 0.5112, 0.0212, 0.6294], ["Ga", 0.3322, 0.2046, 0.7513], ["Be", 0.7269, 0.3594, 0.7589], ["O", 0.1879, 0.6136, 0.7912], ["O", 0.8716, 0.7876, 0.8525], ["Be", 0.253, 0.5908, 0.763], ["O", 0.8336, 0.9702, 0.9087], ["Be", 0.2743, 0.981, 0.8353], ["O", 0.644, 0.6073, 0.8131], ["Be", 0.5182, 0.9808, 0.8983], ["O", 0.5022, 0.2566, 0.8811], ["O", 0.1374, 0.1966, 0.6751], ["O", 0.2252, 0.3233, 0.873], ["Ga", 0.5031, 0.5902, 0.8941], ["O", 0.3936, 0.2788, 0.7874], ["O", 0.9762, 0.3281, 0.6769], ["O", 0.0324, 0.0256, 0.963], ["Be", 0.3572, 0.9498, 0.6436], ["Ga", 0.3445, 0.8315, 0.9494], ["Be", 0.6747, 0.1238, 0.6526], ["Be", 0.8173, 0.4925, 0.9506], ["Ga", 0.4887, 0.184, 0.6903], ["O", 0.3408, 0.5257, 0.6788], ["Ga", 0.8016, 0.6201, 0.7918], ["O", 0.5115, 0.001, 0.9659], ["O", 0.323, 0.1642, 0.9647], ["O", 0.9183, 0.5623, 0.6883], ["O", 0.0324, 0.2744, 0.916], ["O", 0.4266, 0.1024, 0.8228], ["O", 0.8264, 0.1966, 0.6301], ["O", 0.6057, 0.2152, 0.7744], ["O", 0.6994, 0.8388, 0.6309], ["Be", 0.0147, 0.218, 0.6885], ["O", 0.3804, 0.8449, 0.9114], ["O", 0.2249, 0.0282, 0.8629], ["Be", 0.2916, 0.3204, 0.8048], ["O", 0.3156, 0.1992, 0.6287], ["Ga", 0.5157, 0.813, 0.7504], ["O", 0.1146, 0.0735, 0.7596], ["O", 0.202, 0.8431, 0.6278], ["O", 0.4075, 0.6102, 0.7606], ["O", 0.7419, 0.5058, 0.7609], ["Ga", 0.0056, 0.5842, 0.9023], ["Be", 0.8002, 0.8417, 0.7169], ["O", 0.1989, 0.0754, 0.9137], ["O", 0.7286, 0.3261, 0.8477], ["Ga", 0.9075, 0.8483, 0.6521], ["Ga", 0.3001, 0.6559, 0.698], ["Be", 0.6926, 0.6797, 0.8454], ["O", 0.6413, 0.0616, 0.7303], ["O", 0.2038, 0.6252, 0.7339], ["O", 0.2563, 0.2904, 0.728], ["O", 0.932, 0.588, 0.8132], ["O", 0.6739, 0.2372, 0.6785], ["Be", 0.098, 0.1571, 0.7327], ["O", 0.6472, 0.6942, 0.9206], ["Ga", 0.0781, 0.2668, 0.845], ["Ga", 0.0451, 0.6627, 0.6525], ["O", 0.6926, 0.8244, 0.9643], ["Be", 0.164, 0.9476, 0.893], ["O", 0.9163, 0.8176, 0.7314], ["O", 0.0441, 0.4127, 0.8327], ["O", 0.2148, 0.7282, 0.6749], ["Ga", 0.558, 0.1561, 0.8531], ["O", 0.0826, 0.7829, 0.8927], ["Be", 0.5321, 0.8316, 0.8593], ["Be", 0.5932, 0.9626, 0.7024], ["Be", 0.738, 0.8538, 0.9306], ["O", 0.5847, 0.8255, 0.7923], ["O", 0.9229, 0.5479, 0.8654], ["Be", 0.0069, 0.868, 0.7621], ["O", 0.526, 0.9745, 0.8646], ["O", 0.6181, 0.3375, 0.6288], ["O", 0.1313, 0.2025, 0.8116], ["Be", 0.1821, 0.0827, 0.9471], ["Ga", 0.014, 0.7403, 0.8521], ["O", 0.3425, 0.4755, 0.9177], ["Be", 0.1815, 0.5059, 0.8137], ["Ga", 0.2362, 0.8089, 0.7486], ["O", 0.1276, 0.3129, 0.6281], ["O", 0.3391, 0.6625, 0.9646], ["O", 0.6812, 0.33, 0.9645], ["O", 0.4717, 0.4868, 0.63], ["Ga", 0.4922, 0.6215, 0.7971], ["O", 0.0914, 0.7879, 0.772], ["O", 0.6616, 0.9979, 0.6726], ["O", 0.0076, 0.4965, 0.6299], ["Ga", 0.9871, 0.7319, 0.7089], ["Be", 0.6472, 0.6446, 0.9526], ["Be", 0.1848, 0.4047, 0.902], ["O", 0.4203, 0.9186, 0.7612], ["O", 0.3169, 0.474, 0.8127], ["Be", 0.9044, 0.4514, 0.8371], ["Be", 0.3865, 0.5567, 0.6454], ["Be", 0.0191, 0.2769, 0.9485], ["O", 0.1902, 0.8387, 0.9639], ["O", 0.8531, 0.1891, 0.964], ["Be", 0.4821, 0.3424, 0.6417], ["O", 0.4629, 0.3325, 0.677], ["O", 0.6611, 0.8163, 0.8509], ["Be", 0.9861, 0.3349, 0.6425], ["Be", 0.3088, 0.6937, 0.8949], ["O", 0.6451, 0.1108, 0.9114], ["O", 0.8921, 0.8307, 0.7877], ["O", 0.9308, 0.1212, 0.8655], ["O", 0.839, 0.338, 0.737], ["Ga", 0.7014, 0.4339, 0.8792], ["O", 0.0173, 0.0172, 0.6294], ["Ga", 0.8463, 0.3693, 0.6966], ["O", 0.7079, 0.8586, 0.7407], ["O", 0.9678, 0.5075, 0.9637], ["Be", 0.1539, 0.1791, 0.6414], ["O", 0.872, 0.6834, 0.6304], ["O", 0.4209, 0.6883, 0.8747], ["O", 0.3587, 0.013, 0.6733], ["O", 0.4736, 0.8074, 0.71], ["O", 0.1618, 0.5568, 0.9012], ["O", 0.1811, 0.8715, 0.7178], ["O", 0.887, 0.1004, 0.7773], ["Be", 0.0412, 0.1199, 0.7851], ["Be", 0.3391, 0.4979, 0.951], ["O", 0.8145, 0.4817, 0.9157], ["Ga", 0.8294, 0.1601, 0.7433], ["O", 0.1717, 0.8191, 0.8277], ["Be", 0.4899, 0.2047, 0.7963], ["Be", 0.0992, 0.7016, 0.8002], ["Be", 0.529, 0.0858, 0.7504], ["Ga", 0.3096, 0.3468, 0.6899], ["Ga", 0.3054, 0.2062, 0.8832], ["Ga", 0.769, 0.8961, 0.7796], ["Ga", 0.6746, 0.1683, 0.9473], ["Be", 0.6978, 0.8874, 0.6621], ["O", 0.4423, 0.1532, 0.7298], ["O", 0.79, 0.8449, 0.6824], ["O", 0.0477, 0.83, 0.6723], ["O", 0.7827, 0.6202, 0.9646], ["O", 0.351, 0.6572, 0.6291], ["O", 0.9658, 0.152, 0.7192], ["Be", 0.2218, 0.8806, 0.6855], ["O", 0.4914, 0.5229, 0.966], ["Ga", 0.8352, 0.9223, 0.8692]]}, "structure_after_r2scan": {"lattice_angstrom": [[9.228, 5.328, 0.0], [-9.228, 5.328, 0.0], [0.0, 0.0, 46.145]], "sites_fractional": [["Si", 0.9989, 0.4977, 0.5932], ["Si", 0.1728, 0.835, 0.593], ["Si", 0.0003, 0.0007, 0.5929], ["Si", 0.1582, 0.3297, 0.5927], ["Si", 0.3355, 0.6641, 0.5948], ["Si", 0.3288, 0.171, 0.5933], ["Si", 0.4939, 0.4969, 0.5939], ["Si", 0.6711, 0.833, 0.5956], ["Si", 0.5031, 0.0042, 0.5936], ["Si", 0.6561, 0.3334, 0.595], ["Si", 0.8373, 0.6654, 0.5944], ["Si", 0.8277, 0.1686, 0.5942], ["C", 0.1673, 0.665, 0.5806], ["C", 0.3352, 0.0045, 0.5804], ["C", 0.1626, 0.166, 0.5792], ["C", 0.3288, 0.4968, 0.58], ["C", 0.5024, 0.8343, 0.5817], ["C", 0.4947, 0.3341, 0.5791], ["C", 0.6668, 0.6645, 0.5819], ["C", 0.8327, 0.0018, 0.5812], ["C", 0.6647, 0.1699, 0.5803], ["C", 0.831, 0.4976, 0.5812], ["C", 0.0019, 0.8338, 0.5805], ["C", 0.995, 0.332, 0.5795], ["Si", 0.1669, 0.6659, 0.5395], ["Si", 0.3339, 0.0013, 0.5394], ["Si", 0.1661, 0.1666, 0.5388], ["Si", 0.3323, 0.499, 0.5393], ["Si", 0.5008, 0.8334, 0.54], ["Si", 0.4989, 0.3334, 0.539], ["Si", 0.6665, 0.6659, 0.54], ["Si", 0.8329, 0.0004, 0.5397], ["Si", 0.6663, 0.1674, 0.5395], ["Si", 0.8325, 0.4992, 0.5398], ["Si", 0.0004, 0.8334, 0.5394], ["Si", 0.9988, 0.333, 0.539], ["C", 0.1667, 0.5, 0.5258], ["C", 0.3333, 0.8333, 0.5258], ["C", 0.1667, 1.0, 0.5258], ["C", 0.3333, 0.3333, 0.5258], ["C", 0.5, 0.6667, 0.5258], ["C", 0.5, 0.1667, 0.5258], ["C", 0.6667, 0.5, 0.5258], ["C", 0.8333, 0.8333, 0.5258], ["C", 0.6667, 1.0, 0.5258], ["C", 0.8333, 0.3333, 0.5258], ["C", 0.0, 0.6667, 0.5258], ["C", 0.0, 0.1667, 0.5258], ["Si", 0.1667, 0.5, 0.4847], ["Si", 0.3333, 0.8333, 0.4847], ["Si", 0.1667, 1.0, 0.4847], ["Si", 0.3333, 0.3333, 0.4847], ["Si", 0.5, 0.6667, 0.4847], ["Si", 0.5, 0.1667, 0.4847], ["Si", 0.6667, 0.5, 0.4847], ["Si", 0.8333, 0.8333, 0.4847], ["Si", 0.6667, 1.0, 0.4847], ["Si", 0.8333, 0.3333, 0.4847], ["Si", 0.0, 0.6667, 0.4847], ["Si", 0.0, 0.1667, 0.4847], ["C", 0.1667, 0.6667, 0.4711], ["C", 0.3333, 0.0, 0.4711], ["C", 0.1667, 0.1667, 0.4711], ["C", 0.3333, 0.5, 0.4711], ["C", 0.5, 0.8333, 0.4711], ["C", 0.5, 0.3333, 0.4711], ["C", 0.6667, 0.6667, 0.4711], ["C", 0.8333, 0.0, 0.4711], ["C", 0.6667, 0.1667, 0.4711], ["C", 0.8333, 0.5, 0.4711], ["C", 0.0, 0.8333, 0.4711], ["C", 0.0, 0.3333, 0.4711], ["Si", 0.1667, 0.6667, 0.4302], ["Si", 0.3333, 0.0, 0.4302], ["Si", 0.1667, 0.1667, 0.4302], ["Si", 0.3333, 0.5, 0.4302], ["Si", 0.5, 0.8333, 0.4302], ["Si", 0.5, 0.3333, 0.4302], ["Si", 0.6667, 0.6667, 0.4302], ["Si", 0.8333, 0.0, 0.4302], ["Si", 0.6667, 0.1667, 0.4302], ["Si", 0.8333, 0.5, 0.4302], ["Si", 0.0, 0.8333, 0.4302], ["Si", 0.0, 0.3333, 0.4302], ["C", 1.0, 0.5, 0.4167], ["C", 0.1667, 0.8333, 0.4167], ["C", 0.0, 0.0, 0.4167], ["C", 0.1667, 0.3333, 0.4167], ["C", 0.3333, 0.6667, 0.4167], ["C", 0.3333, 0.1667, 0.4167], ["C", 0.5, 0.5, 0.4167], ["C", 0.6667, 0.8333, 0.4167], ["C", 0.5, 1.0, 0.4167], ["C", 0.6667, 0.3333, 0.4167], ["C", 0.8333, 0.6667, 0.4167], ["C", 0.8333, 0.1667, 0.4167], ["Si", 1.0, 0.5, 0.3756], ["Si", 0.1667, 0.8333, 0.3756], ["Si", 0.0, 0.0, 0.3756], ["Si", 0.1667, 0.3333, 0.3756], ["Si", 0.3333, 0.6667, 0.3756], ["Si", 0.3333, 0.1667, 0.3756], ["Si", 0.5, 0.5, 0.3756], ["Si", 0.6667, 0.8333, 0.3756], ["Si", 0.5, 1.0, 0.3756], ["Si", 0.6667, 0.3333, 0.3756], ["Si", 0.8333, 0.6667, 0.3756], ["Si", 0.8333, 0.1667, 0.3756], ["C", 0.1667, 0.6667, 0.3619], ["C", 0.3333, 0.0, 0.3619], ["C", 0.1667, 0.1667, 0.3619], ["C", 0.3333, 0.5, 0.3619], ["C", 0.5, 0.8333, 0.3619], ["C", 0.5, 0.3333, 0.3619], ["C", 0.6667, 0.6667, 0.3619], ["C", 0.8333, 0.0, 0.3619], ["C", 0.6667, 0.1667, 0.3619], ["C", 0.8333, 0.5, 0.3619], ["C", 0.0, 0.8333, 0.3619], ["C", 0.0, 0.3333, 0.3619], ["H", 0.1667, 0.6667, 0.3388], ["H", 0.3333, 0.0, 0.3388], ["H", 0.1667, 0.1667, 0.3388], ["H", 0.3333, 0.5, 0.3388], ["H", 0.5, 0.8333, 0.3388], ["H", 0.5, 0.3333, 0.3388], ["H", 0.6667, 0.6667, 0.3388], ["H", 0.8333, 0.0, 0.3388], ["H", 0.6667, 0.1667, 0.3388], ["H", 0.8333, 0.5, 0.3388], ["H", 0.0, 0.8333, 0.3388], ["H", 0.0, 0.3333, 0.3388], ["Si", 0.9977, 0.5045, 0.9979], ["Si", 0.1691, 0.8359, 0.999], ["Si", 0.0062, 0.0091, 0.9979], ["Si", 0.1701, 0.3363, 0.0014], ["Si", 0.3343, 0.6677, 0.0002], ["Si", 0.3331, 0.1675, 0.9997], ["Si", 0.4983, 0.4994, 0.0019], ["Si", 0.6721, 0.8326, 0.9993], ["Si", 0.5024, 0.0008, 0.002], ["Si", 0.6687, 0.3322, 0.0007], ["Si", 0.8262, 0.6583, 0.9993], ["Si", 0.8391, 0.1692, 0.0004], ["C", 0.1664, 0.6679, 0.0129], ["C", 0.3349, 0.0013, 0.0139], ["C", 0.1686, 0.1691, 0.0145], ["C", 0.3339, 0.5019, 0.0144], ["C", 0.5042, 0.8338, 0.0134], ["C", 0.5017, 0.333, 0.0132], ["C", 0.6663, 0.666, 0.0142], ["C", 0.8368, 0.0015, 0.0127], ["C", 0.6702, 0.1668, 0.0138], ["C", 0.8327, 0.4989, 0.0143], ["C", 0.9981, 0.8337, 0.0103], ["C", 0.0025, 0.3378, 0.0128], ["Si", 0.166, 0.6665, 0.054], ["Si", 0.3332, 0.9999, 0.0545], ["Si", 0.1667, 0.1667, 0.0547], ["Si", 0.333, 0.5003, 0.055], ["Si", 0.5009, 0.833, 0.0544], ["Si", 0.5003, 0.333, 0.0545], ["Si", 0.6667, 0.6666, 0.0547], ["Si", 0.8341, 0.0001, 0.0541], ["Si", 0.6675, 0.1667, 0.0548], ["Si", 0.8333, 0.4999, 0.0546], ["Si", 0.9994, 0.8333, 0.0533], ["Si", 0.0004, 0.3345, 0.0542], ["C", 0.1667, 0.5, 0.0681], ["C", 0.3333, 0.8333, 0.0681], ["C", 0.1667, 1.0, 0.0681], ["C", 0.3333, 0.3333, 0.0681], ["C", 0.5, 0.6667, 0.0681], ["C", 0.5, 0.1667, 0.0681], ["C", 0.6667, 0.5, 0.0681], ["C", 0.8333, 0.8333, 0.0681], ["C", 0.6667, 1.0, 0.0681], ["C", 0.8333, 0.3333, 0.0681], ["C", 0.0, 0.6667, 0.0681], ["C", 0.0, 0.1667, 0.0681], ["Si", 0.1667, 0.5, 0.1091], ["Si", 0.3333, 0.8333, 0.1091], ["Si", 0.1667, 1.0, 0.1091], ["Si", 0.3333, 0.3333, 0.1091], ["Si", 0.5, 0.6667, 0.1091], ["Si", 0.5, 0.1667, 0.1091], ["Si", 0.6667, 0.5, 0.1091], ["Si", 0.8333, 0.8333, 0.1091], ["Si", 0.6667, 1.0, 0.1091], ["Si", 0.8333, 0.3333, 0.1091], ["Si", 0.0, 0.6667, 0.1091], ["Si", 0.0, 0.1667, 0.1091], ["C", 0.1667, 0.6667, 0.1228], ["C", 0.3333, 0.0, 0.1228], ["C", 0.1667, 0.1667, 0.1228], ["C", 0.3333, 0.5, 0.1228], ["C", 0.5, 0.8333, 0.1228], ["C", 0.5, 0.3333, 0.1228], ["C", 0.6667, 0.6667, 0.1228], ["C", 0.8333, 0.0, 0.1228], ["C", 0.6667, 0.1667, 0.1228], ["C", 0.8333, 0.5, 0.1228], ["C", 0.0, 0.8333, 0.1228], ["C", 0.0, 0.3333, 0.1228], ["Si", 0.1667, 0.6667, 0.1637], ["Si", 0.3333, 0.0, 0.1637], ["Si", 0.1667, 0.1667, 0.1637], ["Si", 0.3333, 0.5, 0.1637], ["Si", 0.5, 0.8333, 0.1637], ["Si", 0.5, 0.3333, 0.1637], ["Si", 0.6667, 0.6667, 0.1637], ["Si", 0.8333, 0.0, 0.1637], ["Si", 0.6667, 0.1667, 0.1637], ["Si", 0.8333, 0.5, 0.1637], ["Si", 0.0, 0.8333, 0.1637], ["Si", 0.0, 0.3333, 0.1637], ["C", 1.0, 0.5, 0.1772], ["C", 0.1667, 0.8333, 0.1772], ["C", 0.0, 0.0, 0.1772], ["C", 0.1667, 0.3333, 0.1772], ["C", 0.3333, 0.6667, 0.1772], ["C", 0.3333, 0.1667, 0.1772], ["C", 0.5, 0.5, 0.1772], ["C", 0.6667, 0.8333, 0.1772], ["C", 0.5, 1.0, 0.1772], ["C", 0.6667, 0.3333, 0.1772], ["C", 0.8333, 0.6667, 0.1772], ["C", 0.8333, 0.1667, 0.1772], ["Si", 1.0, 0.5, 0.2183], ["Si", 0.1667, 0.8333, 0.2183], ["Si", 0.0, 0.0, 0.2183], ["Si", 0.1667, 0.3333, 0.2183], ["Si", 0.3333, 0.6667, 0.2183], ["Si", 0.3333, 0.1667, 0.2183], ["Si", 0.5, 0.5, 0.2183], ["Si", 0.6667, 0.8333, 0.2183], ["Si", 0.5, 1.0, 0.2183], ["Si", 0.6667, 0.3333, 0.2183], ["Si", 0.8333, 0.6667, 0.2183], ["Si", 0.8333, 0.1667, 0.2183], ["C", 0.1667, 0.6667, 0.2319], ["C", 0.3333, 0.0, 0.2319], ["C", 0.1667, 0.1667, 0.2319], ["C", 0.3333, 0.5, 0.2319], ["C", 0.5, 0.8333, 0.2319], ["C", 0.5, 0.3333, 0.2319], ["C", 0.6667, 0.6667, 0.2319], ["C", 0.8333, 0.0, 0.2319], ["C", 0.6667, 0.1667, 0.2319], ["C", 0.8333, 0.5, 0.2319], ["C", 0.0, 0.8333, 0.2319], ["C", 0.0, 0.3333, 0.2319], ["H", 0.1667, 0.6667, 0.2551], ["H", 0.3333, 0.0, 0.2551], ["H", 0.1667, 0.1667, 0.2551], ["H", 0.3333, 0.5, 0.2551], ["H", 0.5, 0.8333, 0.2551], ["H", 0.5, 0.3333, 0.2551], ["H", 0.6667, 0.6667, 0.2551], ["H", 0.8333, 0.0, 0.2551], ["H", 0.6667, 0.1667, 0.2551], ["H", 0.8333, 0.5, 0.2551], ["H", 0.0, 0.8333, 0.2551], ["H", 0.0, 0.3333, 0.2551], ["Be", 0.9264, 0.1052, 0.8996], ["O", 0.6188, 0.5229, 0.8706], ["O", 0.1781, 0.3401, 0.9653], ["O", 0.5081, 0.0164, 0.6295], ["Ga", 0.3243, 0.1787, 0.7516], ["Be", 0.7205, 0.3315, 0.7591], ["O", 0.1824, 0.5849, 0.7912], ["O", 0.8685, 0.7579, 0.8525], ["Be", 0.2477, 0.5636, 0.7628], ["O", 0.8287, 0.9423, 0.9084], ["Be", 0.2728, 0.9514, 0.8361], ["O", 0.6363, 0.5763, 0.8137], ["Be", 0.5177, 0.9621, 0.899], ["O", 0.5004, 0.2304, 0.8809], ["O", 0.1345, 0.1826, 0.6749], ["O", 0.2198, 0.2917, 0.8721], ["Ga", 0.5013, 0.5595, 0.8949], ["O", 0.3875, 0.2484, 0.7881], ["O", 0.9713, 0.3111, 0.677], ["O", 0.0313, 0.0487, 0.9624], ["Be", 0.3531, 0.9429, 0.6433], ["Ga", 0.3406, 0.8359, 0.9497], ["Be", 0.6685, 0.1086, 0.6524], ["Be", 0.8164, 0.4841, 0.9509], ["Ga", 0.4831, 0.1667, 0.6906], ["O", 0.3328, 0.5066, 0.6782], ["Ga", 0.795, 0.589, 0.793], ["O", 0.5104, 0.0033, 0.9657], ["O", 0.3215, 0.1663, 0.9649], ["O", 0.9087, 0.5415, 0.6879], ["O", 0.0354, 0.2357, 0.9168], ["O", 0.4244, 0.0724, 0.8232], ["O", 0.8228, 0.1863, 0.6301], ["O", 0.5997, 0.1864, 0.7744], ["O", 0.7024, 0.8325, 0.6305], ["Be", 0.011, 0.2016, 0.6884], ["O", 0.3753, 0.8305, 0.9117], ["O", 0.2255, 0.9991, 0.8641], ["Be", 0.2863, 0.2904, 0.8055], ["O", 0.3149, 0.1925, 0.6287], ["Ga", 0.5085, 0.7859, 0.7501], ["O", 0.1101, 0.0538, 0.7591], ["O", 0.2001, 0.8357, 0.628], ["O", 0.4021, 0.5828, 0.7603], ["O", 0.735, 0.4777, 0.7617], ["Ga", 0.007, 0.5553, 0.9041], ["Be", 0.794, 0.8205, 0.7166], ["O", 0.2003, 0.0491, 0.9147], ["O", 0.7282, 0.3001, 0.848], ["Ga", 0.9067, 0.8397, 0.6518], ["Ga", 0.2917, 0.6351, 0.6976], ["Be", 0.6879, 0.6499, 0.8458], ["O", 0.6338, 0.0376, 0.7299], ["O", 0.1989, 0.6005, 0.734], ["O", 0.253, 0.2693, 0.728], ["O", 0.9273, 0.5582, 0.8139], ["O", 0.6674, 0.2198, 0.6784], ["Be", 0.0944, 0.1376, 0.7324], ["O", 0.6408, 0.6723, 0.9212], ["Ga", 0.0715, 0.2362, 0.8449], ["Ga", 0.0372, 0.6474, 0.6523], ["O", 0.6889, 0.8133, 0.9642], ["Be", 0.1657, 0.9195, 0.8943], ["O", 0.9051, 0.7894, 0.7316], ["O", 0.0392, 0.3828, 0.8324], ["O", 0.2034, 0.707, 0.6753], ["Ga", 0.5575, 0.1293, 0.8534], ["O", 0.0802, 0.7542, 0.8939], ["Be", 0.5303, 0.8041, 0.8611], ["Be", 0.5846, 0.9396, 0.7021], ["Be", 0.7294, 0.8323, 0.9307], ["O", 0.5777, 0.7955, 0.792], ["O", 0.9276, 0.5188, 0.8663], ["Be", 0.9914, 0.8289, 0.7623], ["O", 0.5283, 0.9492, 0.8654], ["O", 0.6192, 0.3336, 0.6288], ["O", 0.1249, 0.1736, 0.8114], ["Be", 0.1833, 0.0686, 0.9476], ["Ga", 0.0124, 0.7115, 0.8537], ["O", 0.3421, 0.4246, 0.9169], ["Be", 0.1768, 0.4771, 0.8137], ["Ga", 0.2278, 0.782, 0.7489], ["O", 0.1247, 0.3039, 0.6281], ["O", 0.3384, 0.6762, 0.965], ["O", 0.684, 0.3241, 0.9646], ["O", 0.4704, 0.4795, 0.6301], ["Ga", 0.4869, 0.5926, 0.7969], ["O", 0.0822, 0.7575, 0.7725], ["O", 0.6527, 0.9794, 0.6722], ["O", 0.0035, 0.4854, 0.6296], ["Ga", 0.9798, 0.7103, 0.7083], ["Be", 0.6429, 0.6297, 0.9533], ["Be", 0.1818, 0.3701, 0.9026], ["O", 0.4134, 0.8919, 0.7606], ["O", 0.3117, 0.4454, 0.8125], ["Be", 0.9032, 0.423, 0.8377], ["Be", 0.3808, 0.5445, 0.6452], ["Be", 0.0234, 0.2076, 0.95], ["O", 0.1882, 0.8521, 0.9634], ["O", 0.8502, 0.1735, 0.964], ["Be", 0.4827, 0.335, 0.6419], ["O", 0.4602, 0.3171, 0.6771], ["O", 0.6554, 0.7849, 0.8509], ["Be", 0.9822, 0.3225, 0.6424], ["Be", 0.3092, 0.6713, 0.8979], ["O", 0.6451, 0.0953, 0.9115], ["O", 0.8816, 0.7998, 0.7877], ["O", 0.9234, 0.0909, 0.8651], ["O", 0.8317, 0.3126, 0.737], ["Ga", 0.7016, 0.4068, 0.8798], ["O", 0.0171, 0.0093, 0.6293], ["Ga", 0.8399, 0.3492, 0.6967], ["O", 0.7026, 0.8376, 0.7406], ["O", 0.9707, 0.5123, 0.9633], ["Be", 0.1526, 0.1704, 0.6411], ["O", 0.8709, 0.6758, 0.63], ["O", 0.4224, 0.665, 0.8782], ["O", 0.3526, 0.9939, 0.6741], ["O", 0.4679, 0.7829, 0.7095], ["O", 0.1642, 0.5275, 0.9028], ["O", 0.1727, 0.847, 0.7183], ["O", 0.8807, 0.0742, 0.7771], ["Be", 0.0352, 0.0939, 0.7847], ["Be", 0.3367, 0.4219, 0.9499], ["O", 0.812, 0.4583, 0.9161], ["Ga", 0.8218, 0.1337, 0.743], ["O", 0.1671, 0.7899, 0.8283], ["Be", 0.4852, 0.1756, 0.7967], ["Be", 0.0928, 0.6724, 0.8009], ["Be", 0.5218, 0.06, 0.75], ["Ga", 0.3067, 0.3304, 0.6901], ["Ga", 0.3039, 0.1797, 0.8838], ["Ga", 0.7628, 0.8701, 0.7796], ["Ga", 0.6793, 0.1621, 0.947], ["Be", 0.6941, 0.8725, 0.6619], ["O", 0.436, 0.1296, 0.7301], ["O", 0.7868, 0.8311, 0.6823], ["O", 0.0417, 0.8141, 0.6727], ["O", 0.7805, 0.6125, 0.9645], ["O", 0.3498, 0.65, 0.6294], ["O", 0.9622, 0.1328, 0.719], ["Be", 0.2156, 0.8604, 0.6859], ["O", 0.4887, 0.5045, 0.966], ["Ga", 0.8295, 0.8912, 0.8692]]}, "definitions": "The barrier for holes is the channel's valence edge less the insulator's, and that for electrons is the insulator's conduction edge less the channel's. By our own rule, the glass's valence edge passes over one filled level for every 20 anions, which in oxides usually puts it 0.2 to 0.7 eV under the highest, and with nitrogen can put it further. Its conduction edge passes over up to as many empty levels that are spread over fewer than ten atoms.", "run_times": ["r²SCAN and HSE06 on the channel's crystal (8 atoms): 8 s on 16 vCPUs (Intel Xeon).", "melt, quench and vibrations of the glass with PET-MAD, 6 runs (132 atoms): 1,342 to 3,944 s each on 4 vCPUs (AMD EPYC, Intel Xeon).", "r²SCAN relaxation of the glass in the DFT code, 6 runs (132 atoms): 163 to 310 s each on 16 vCPUs (AMD EPYC, Intel Xeon).", "levels of the glass in the DFT code, once with HSE06 and twice with dielectric-dependent PBE0, 6 runs (132 atoms): 235 to 368 s each on 16 vCPUs (AMD EPYC).", "melt and quench of the insulator on the channel with PET-MAD, 10 runs (312 atoms): 1,111 to 2,030 s each on 16 vCPUs (AMD EPYC, Intel Xeon).", "r²SCAN relaxation of the stack in the DFT code, 10 runs (408 atoms): 154 to 511 s each on 16 vCPUs (AMD EPYC, Intel Xeon)."]}